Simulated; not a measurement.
{"formula": "AuIrBr4", "space_group": "C2/c", "property": "orbital make-up of the electronic states", "method": {"name": "r²SCAN+rVV10, with Löwdin's projections of the states", "program": "our DFT code", "known_error": "In our tests on 61 crystals, our DFT code and VASP agreed within 0.05 eV on a centre and 1 point on a share nine times in ten, but another choice of orbitals often changes a share by 10 to 60% of itself, and typically moves a centre by 0.1 eV, or by 0.3 for an early metal's d and 0.7 for a metal's p."}, "notes": ["Our DFT code projects the states on free atoms' orbitals, made orthogonal by Löwdin's method, and our own script averages over energy, so counts and shares are approximate.", "A shell's centre is the mean energy of the middle 80% of its filled states, over all its element's atoms, and its marks are the means around their 10% and 90% points. Its count includes its share of the bonds, so a formally empty shell has one too.", "Energies are from the valence-band top, and states are counted down to −12 eV, or −17 for Br 4p. A shell may have gaps between its marks, so its centre is a mean and needn't be a level. Weight in a distant band can pull a mark far out, and the centre too.", "The shares of the highest filled and the lowest empty state are means over any states that are degenerate with them. Those within 0.3 eV can differ, since a flatter band nearby can outweigh that state.", "The rest of the states lies in shells that aren't named, such as most elements' outer s, or in no orbital, as between the atoms. Most metals' empty p shells aren't projected on, so their neighbours' counts and shares take in part of that weight.", "These states are calculated without spin–orbit coupling, which would split Au 5d, Br 4p and Ir 5d.", "The remaining notes are on the crystal's structure and ground state.", "In our tests on compounds of Rh, Ir, Pd, Pt or Au with oxygen or a halogen, the gap in r²SCAN+rVV10 was typically 30 to 50% narrower than HSE06's, which may itself be too wide."], "values": {"filled_shells": {"Au 5d": {"electrons_per_atom": 9.7, "centre_eV": -2.3, "lower_mark_eV": -4.5, "upper_mark_eV": -1.2}, "Ir 5d": {"electrons_per_atom": 7.6, "centre_eV": -2.19, "lower_mark_eV": -5.0, "upper_mark_eV": -0.2}, "Br 4p": {"electrons_per_atom": 5.2, "centre_eV": -3.19, "lower_mark_eV": -5.5, "upper_mark_eV": -0.8}}, "shares_within_0.3_eV_of_the_valence_band_top_percent": {"Ir 5d": 55, "Br 4p": 41, "Au 5d": 3, "the rest": 1}, "shares_within_0.3_eV_of_the_conduction_band_bottom_percent": {"Ir 5d": 49, "Br 4p": 41, "Au 5d": 2, "the rest": 8}, "shares_of_the_highest_filled_state_percent": {"Ir 5d": 53, "Br 4p": 43, "Au 5d": 4, "the rest": 1}, "shares_of_the_lowest_empty_state_percent": {"Ir 5d": 50, "Br 4p": 38, "Au 5d": 1, "the rest": 10}}, "structure": {"cell": {"a": 6.741, "b": 17.51, "c": 6.353, "beta": 94.6}, "sites": [["Au", "4e", 0, 0.1581, 0.25], ["Ir", "4e", 0, 0.5523, 0.25], ["Br", "8f", 0.2081, 0.4527, 0.4434], ["Br", "8f", 0.203, 0.3452, 0.9356]], "relaxed_in": "r²SCAN+rVV10", "starting_structure": "a calculated one from the Alexandria database"}, "ground_state": {"method": "r²SCAN+rVV10", "program": "our DFT code", "energy_above_hull_meV_per_atom": 83, "magnetic_order": "none"}, "run_times": {"this_property": ["Our DFT code, r²SCAN+rVV10 single point with density of states (12 atoms, 4×4×4 k-mesh, 9×9×9 k-mesh for the density of states): 56 s on 16 vCPUs (Intel Xeon)."]}}